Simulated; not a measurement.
{"formula": "CaFe2O2(AsO4)2", "space_group": "C2/m", "property": "effective masses", "method": {"name": "r²SCAN+U without spin–orbit coupling or phonons, as the bare bands' conductivity masses, averaged over each edge's carriers at 300 K", "program": "The DFT code and BoltzTraP2 26.3.1"}, "notes": ["A carrier's mass is the harmonic mean over directions.", "The distance to the next band is the least at one k-point, among the states within 0.1 eV of the edge.", "The moments are held in their order, which a real crystal may have lost at 300 K. Another order, even of nearly the same energy, can halve or double a heavy mass.", "Values are capped at 50 mₑ. A heavier mass is only rough, and the interpolation's noise can make it far too light.", "These masses can depend strongly on the U, and with the same U two codes differed by a quarter in one of our tests. Real carriers in such a crystal may hop as small polarons, which are left out.", "The remaining notes are on the crystal's structure and ground state.", "In our tests on oxides, the gap in r²SCAN with a U missed measured ones by 0.5 eV on average, and was about as often too wide as too narrow.", "r²SCAN+U can choose the wrong magnetic order, or give one to a crystal that really has none."], "caution": "Some of these results are doubtful; see the notes after them.", "values": {"electron_mass_mₑ": 7.9, "electron_masses_by_direction_mₑ": {"along b": 2.9, "at 8° from the normal to the bc plane": 47, "at 8° from c": "over 50"}, "electron_density_of_states_mass_mₑ": 13, "effective_density_of_conduction_states_at_300_K_per_cm3": 1.2e+21, "distance_to_the_next_conduction_band_of_its_spin_eV": 0.0, "hole_mass_mₑ": 2.9, "hole_masses_by_direction_mₑ": {"along b": 1.4, "at 18° from [101]": 4.1, "at 10° from [10−1]": 19}, "hole_density_of_states_mass_mₑ": 3.3, "effective_density_of_valence_states_at_300_K_per_cm3": 1.5e+20, "distance_to_the_next_valence_band_of_its_spin_eV": 0.05}, "structure": {"cell": {"a": 8.846, "b": 5.886, "c": 7.706, "beta": 113.95}, "sites": [["Ca", "2a", 0, 0, 0], ["Fe", "4f", 0.25, 0.25, 0.5], ["As", "4i", 0.4236, 0, 0.2161], ["O", "4i", 0.1719, 0, 0.5724], ["O", "4i", 0.2721, 0, 0.0043], ["O", "4i", 0.3347, 0, 0.3792], ["O", "8j", 0.0461, 0.2651, 0.2597]], "relaxed_in": "r²SCAN+U (U = 2.5 eV on Fe)", "starting_structure": "a calculated one from the Alexandria database"}, "ground_state": {"method": "r²SCAN+U", "program": "dft", "energy_above_hull_meV_per_atom": 156, "magnetic_order": "antiferromagnetic"}, "notes_on_the_results": {"notes": ["Electrons: 2.85 mₑ along b, 47.2 at 8° from the normal to the bc plane and 190 at 8° from c, with a harmonic mean of 7.95. Their density-of-states mass, with all bands and valleys, is 12.9 mₑ. At the edge's own wavevector, the next band of its spin lies 0.19 eV higher. Among the states within 0.1 eV of the edge, that vertical distance falls to zero.", "The gap of these bands, 0.91 eV, is well under HSE06's, 1.98, but HSE06 can overstate the gaps of such compounds, so either may be the nearer.", "The magnetic cell is twice as large as the crystal's primitive cell. That folds the bands, so the next band can be the same one, brought from another wavevector.", "The remaining notes are on the crystal's structure and ground state.", "Another structure of this formula, one from the Materials Project in space group Cccm, lies 18 meV per atom below the crystal."], "on_the_method": {"known_error": "We have no test on magnets or on bands as narrow as its electrons', whose masses depend strongly on the functional and the U, and whose real carriers often hop as small polarons."}}, "run_times": {"this_property": ["r²SCAN+U single point with band energies, 7 runs (30 atoms, 128 k-points, spin-polarised): from 18 s (bands at 1 k-point) to 2.3 min (bands at 320 k-points) on 16 vCPUs (AMD EPYC), summing to 9.1 min.", "BoltzTraP2, band interpolation and Boltzmann transport (30 atoms, 14 bands, 634 irreducible k-points): 29 s on 4 vCPUs (Intel Xeon).", "Together these used 2.5 vCPU-hours."]}}